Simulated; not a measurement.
{"formula": "MnCoGa2", "space_group": "I4/mmm", "property": "plasma frequency and Fermi velocity", "method": {"name": "r²SCAN", "program": "The DFT code and BoltzTraP2 26.3.1", "known_error": "In our tests on 28 metals, its plasma frequencies missed the measured ones by 13% in the median and were mostly too high, most of all in the magnets Fe and FeSn, at 1.7 and 2.6 times the measured."}, "notes": ["BoltzTraP2 interpolated the bands from 192 irreducible k-points. The sums over the Fermi surface are at 300 K, without spin–orbit coupling. The plasma frequency is Drude's, unscreened. All electrons are taken to have one mean free path λ, which isn't calculated. Correlations that make electrons heavier are left out.", "These are the figures of the magnetic order that is given, and can change much with that order.", "The remaining notes are on the crystal's structure and ground state.", "r²SCAN puts the magnetic metals Cr, Fe and Co too low in energy beside many of their compounds, so one that has been made can seem unstable, most of all where that element is among its competing phases.", "r²SCAN can give a metal moments that are too large, or that the real one lacks, and can choose the wrong order."], "values": {"plasma_frequency_eV": 3.11, "rms_fermi_velocity_1e5_m_per_s": 4.18, "resistivity_times_mean_free_path_1e-16_ohm_m2": 22.5, "lowest_plasma_frequency_eV": 2.14, "highest_plasma_frequency_eV": 3.5, "resistivity_times_mean_free_path_along_best_axis_1e-16_ohm_m2": 17.9, "resistivity_times_mean_free_path_along_worst_axis_1e-16_ohm_m2": 46.4}, "structure": {"cell": {"a": 3.804, "c": 7.228}, "sites": [["Mn", "2a", 0, 0, 0], ["Co", "2b", 0, 0, 0.5], ["Ga", "4d", 0, 0.5, 0.25]], "relaxed_in": "r²SCAN", "starting_structure": "a calculated one from the Alexandria database"}, "ground_state": {"method": "r²SCAN", "program": "dft", "energy_above_hull_meV_per_atom": 50, "magnetic_order": "antiferromagnetic"}, "notes_on_the_results": {"notes": ["The plasma frequency is 3.50 eV in the ab plane and 2.14 along c, with a root mean square of 3.11. On their own k-mesh, these sums have 0.28 states per eV and atom at the Fermi level.", "The resistivity times λ is 17.9 × 10⁻¹⁶ Ω m² in the ab plane and 46.4 along c, with a harmonic mean of 22.5.", "The remaining notes are on the crystal's structure and ground state.", "The crystal's relaxation began in space group Fmmm with 4 atoms in the primitive cell, and ended within 0.03 Å of the higher symmetry of space group I4/mmm."]}, "run_times": {"this_property": ["r²SCAN single point with band energies, 3 runs (8 atoms, 810 k-points, spin-polarised): from 12 s (bands at 192 k-points) to 17 s (bands at 320 k-points) on 16 vCPUs (AMD EPYC), summing to 42 s.", "BoltzTraP2, band interpolation and Boltzmann transport, 2 runs (8 atoms, 8 bands): 6 s (84 irreducible k-points) and 6 s (192 irreducible k-points) on 4 vCPUs (AMD EPYC).", "Together these used 12 vCPU-minutes."]}}